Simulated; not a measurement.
{"formula": "Mg2CrO2(BO3)", "space_group": "Pbam", "property": "refractive index and optical absorption", "method": {"name": "r²SCAN+U by independent particles, moved to HSE06's gap, without excitons, local fields, phonons or spin–orbit coupling", "program": "dft", "known_error": "We have no test on magnets, and in our tests on 54 other crystals with direct gaps over 1.2 eV, it missed the refractive index measured below the gap by 3% on average."}, "notes": ["In a magnet one shift for all transitions is crude, and those within an ion's own shell, which colour many such crystals, are missing.", "The onsets share the error of HSE06's gap. In our tests on 44 magnetic insulators of 3d metals, HSE06 missed the measured gap, mostly an edge of absorption, by 0.7 eV on average, and was usually too wide.", "The remaining notes are on the crystal's structure and ground state.", "In our tests on oxides, the gap in r²SCAN with a U missed measured ones by 0.5 eV on average, and was about as often too wide as too narrow.", "r²SCAN+U can choose the wrong magnetic order, or give one to a crystal that really has none."], "values": {"refractive_index_at_long_wavelengths": 1.8, "electronic_permittivity": 3.23, "refractive_index_at_589_nm": 1.82, "refractive_index_at_589_nm_by_polarisation": {"along a": 1.82, "along b": 1.79, "along c": 1.85}, "birefringence_at_long_wavelengths": 0.046, "birefringence_at_589_nm": 0.052, "abbe_number": 48, "onset_of_direct_absorption_at_1_per_μm_eV": 5.28, "onset_above_band_gap_eV": 0.28, "onset_of_direct_absorption_at_10_per_μm_eV": 6.36, "direct_absorption_at_589_nm_per_μm": 0, "efficiency_of_an_ideal_solar_cell_0.5_μm_thick_by_direct_absorption_percent": 0.0}, "structure": {"cell": {"a": 9.244, "b": 12.16, "c": 2.989}, "sites": [["Mg", "2a", 0, 0, 0], ["Mg", "2d", 0, 0.5, 0.5], ["Mg", "4g", -0.0001, 0.2809, 0], ["Cr", "4h", 0.2407, 0.887, 0.5], ["B", "4h", 0.2299, 0.1401, 0.5], ["O", "4g", 0.1086, 0.8573, 0], ["O", "4g", 0.1194, 0.4237, 0], ["O", "4h", 0.1224, 0.6418, 0.5], ["O", "4h", 0.1517, 0.0423, 0.5], ["O", "4h", 0.1537, 0.2383, 0.5]], "relaxed_in": "r²SCAN+U (U = 1 eV on Cr)", "starting_structure": "a guess, made by putting other elements into another crystal's structure, and relaxing or resizing it with learned potentials"}, "ground_state": {"method": "r²SCAN+U", "program": "dft", "energy_above_hull_meV_per_atom": 0, "magnetic_order": "antiferromagnetic"}, "notes_on_the_results": {"notes": ["Every transition is moved up by 1.57 eV, which makes the least direct gap 5.11 eV, as in HSE06. The band gap in HSE06 is 5.00 eV, and without phonons nothing is absorbed between the two.", "The transition across r²SCAN+U's least direct gap is forbidden or nearly so: its Kane energy 2|p|²/m is under 0.01 eV. The first transition at that point whose mean Kane energy is 1 eV or more lies 1.52 eV higher.", "The polarisations' onsets lie close together: their spread, from where one reaches 1 per μm to where all do, is 0.04 eV.", "Up to 12 eV, the mean ε₂, smoothed, has peaks of 0.20 at 5.4 eV, 2.9 at 7.1 eV and 3.7 at 8.5 eV."]}, "run_times": {"this_property": ["HSE06 single point with band energies (72 atoms, 8 k-points, bands at 4 k-points, spin-polarised): 1.7 min on 32 vCPUs (AMD EPYC).", "r²SCAN+U single point with independent-particle optics, 2 runs (72 atoms, 60 k-points, spin-polarised): 2.8 min (1 k-point for the optics, 146 empty bands) and 75 min (207 empty bands) on 16 vCPUs (AMD EPYC).", "Together these used 22 vCPU-hours."]}}